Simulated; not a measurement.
{"formula": "RbFe2Se3", "space_group": "Cmcm", "property": "Bader charges", "method": {"name": "r²SCAN+rVV10, with Bader's analysis of the density", "program": "our DFT code", "known_error": "In our tests on over 100 crystals, our DFT code's and VASP's mean charges of an element differed by 0.01 e in the median, and by about 0.3 e at most, in perchlorates, where our DFT code's match a calculation with all the electrons."}, "notes": ["Sites are numbered by element in the order of the structure's list, and are given only where an element's atoms differ by 0.05 e or more.", "A Bader charge is not an oxidation state: in a salt it's usually smaller, and in an alloy it also counts how the atoms share the space.", "Our own script averages the atoms' charges, and gives any maximum of the density on a bond between two like atoms of a non-metal or metalloid to those atoms.", "The remaining notes are on the crystal's structure and ground state.", "Without a U, the gap in r²SCAN+rVV10 of a compound with moments on an open d shell can be several times too narrow.", "r²SCAN+rVV10 can choose the wrong magnetic order, or give one to a crystal that really has none."], "structure": {"cell": {"a": 9.405, "b": 11.617, "c": 5.692}, "sites": [["Rb", "4c", 0, 0.1645, 0.25], ["Fe", "8e", 0.357, 0, 0], ["Se", "4c", 0, 0.6246, 0.25], ["Se", "8g", 0.2207, 0.8846, 0.25]], "relaxed_in": "r²SCAN+rVV10", "starting_structure": "a calculated one from the Materials Project"}, "values": {"mean_charges_e": {"Rb": 0.83, "Fe": 0.85, "Se": -0.85}, "charges_of_unlike_sites_e": {"Se1": -0.79, "Se2": -0.87}, "mean_basin_volumes_Å3": {"Rb": 28.2, "Fe": 12.7, "Se": 34.0}}, "ground_state": {"method": "r²SCAN+rVV10", "program": "our DFT code", "energy_above_hull_meV_per_atom": 0, "magnetic_order": "antiferromagnetic"}, "run_times": {"this_property": ["Our DFT code, r²SCAN+rVV10 single point with Bader charges (24 atoms, 64 k-points, spin-polarised): 1.7 min on 16 vCPUs (AMD EPYC)."]}}